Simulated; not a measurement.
{"formula": "Fr2ZnF4", "space_group": "I4/mmm", "property": "refractive index and optical absorption", "method": {"name": "r²SCAN by independent particles, moved to HSE06's gap, without excitons, local fields, phonons or spin–orbit coupling", "program": "dft", "known_error": "In our tests on 54 crystals with direct gaps over 1.2 eV, it missed the refractive index measured below the gap by 3% on average, while Abbe numbers were about a quarter too high, and absorption near the edge was often only half the measured."}, "notes": ["The onsets rest on HSE06's gap, which is too narrow in such halides, and leave out excitons, which lower a real edge and so take back part of that error. In our tests on five, that gap lay from 1.5 eV under the measured edge of absorption to 0.3 above it.", "The remaining notes are on the crystal's structure and ground state.", "Rough estimates, from structures that learned potentials relaxed, put some other structures of this formula higher, and DFT didn't calculate them.", "Nearly all the compounds of Fr from which the hull is built are copies of like elements' compounds, so a missing competing phase is likelier than usual.", "The gap of a halide in r²SCAN is typically 25 to 35% too narrow, by our tests."], "caution": "Some of these results are doubtful; see the notes after them.", "structure": {"cell": {"a": 4.323, "c": 14.956}, "sites": [["Fr", "4e", 0, 0, 0.3526], ["Zn", "2a", 0, 0, 0], ["F", "4c", 0, 0.5, 0], ["F", "4e", 0, 0, 0.1306]], "relaxed_in": "r²SCAN", "starting_structure": "a guess, made by putting other elements into another crystal's structure, with its cell estimated from like compounds, by learned potentials and a fit to DFT's volumes"}, "values": {"refractive_index_at_long_wavelengths": 1.61, "electronic_permittivity": 2.58, "refractive_index_at_589_nm": 1.62, "birefringence_at_long_wavelengths": 0.003, "birefringence_at_589_nm": 0.003, "abbe_number": 74, "onset_of_direct_absorption_at_1_per_μm_eV": 7.18, "onset_above_band_gap_eV": 0.79, "onset_of_direct_absorption_at_10_per_μm_eV": 7.73, "direct_absorption_at_589_nm_per_μm": 0, "efficiency_of_an_ideal_solar_cell_0.5_μm_thick_by_direct_absorption_percent": 0.0}, "ground_state": {"method": "r²SCAN", "program": "dft", "energy_above_hull_meV_per_atom": 0, "magnetic_order": "none"}, "notes_on_the_results": {"notes": ["Every transition is moved up by 1.19 eV, which makes the least direct gap 7.13 eV, as in HSE06. The band gap in HSE06 is 6.39 eV, and without phonons nothing is absorbed between the two.", "The transition across r²SCAN's least direct gap, at Γ, is forbidden or nearly so: its Kane energy 2|p|²/m is under 0.01 eV. The first transition at that point whose mean Kane energy is 1 eV or more lies 0.04 eV higher.", "The polarisations' onsets lie close together: their spread, from where one reaches 1 per μm to where all do, is 0.06 eV.", "Up to 14 eV, the mean ε₂, smoothed by 0.1 eV, has peaks of 2.3 at 9.9 eV, 2.7 at 11.8 eV and 3.7 at 13.2 eV.", "Spin–orbit coupling, which is left out, narrows the least direct gap by 0.49 eV, and may move the onsets by as much."]}, "run_times": {"this_property": ["HSE06 single point with band energies (7 atoms, 75 k-points, bands at 4 k-points): 7 s on 16 vCPUs (AMD EPYC).", "r²SCAN single point with independent-particle optics, 2 runs (7 atoms, 147 k-points): 14 s (1 k-point for the optics, 19 empty bands) and 2.1 min (30 empty bands, k·p interpolation between the k-points) on 4 vCPUs (Intel Xeon).", "Together these used 11 vCPU-minutes."]}}